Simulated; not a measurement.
{"formula": "C3H10N2O2", "space_group": "Pna2_1", "property": "electric field gradients and quadrupole couplings", "method": {"name": "r²SCAN+rVV10", "program": "dft", "known_error": "In our tests on 74 crystals, 83 quadrupole couplings of various elements lay typically 10% from the measured ones, and within 25% four times in five, though small ones can be far off."}, "notes": ["The gradients are for atoms at rest. Vzz is the tensor's principal value of largest size. A coupling is the size of eQVzz/h, for the isotope's tabulated quadrupole moment Q (Stone, IAEA, INDC(NDS)-0833, 2021). A site's number counts its element's sites in the structure's order.", "Our tests had no ²H, and no ¹⁴N in a molecule. Where water or a CH₃, NH₃ or NH₄ group turns, a measured coupling is an average, and can be far smaller.", "The remaining notes are on the crystal's structure and ground state.", "In a crystal of molecules, the gap in r²SCAN+rVV10 was typically 35 to 45% narrower than by G₀W₀ in our tests."], "caution": "Some of these results are doubtful; see the notes after them.", "structure": {"cell": {"a": 9.313, "b": 6.766, "c": 9.104}, "sites": [["C", "4a", 0.026, 0.1308, 0], ["C", "4a", 0.1863, 0.6941, 0.1112], ["C", "4a", 0.2397, 0.2245, 0.3522], ["H", "4a", 0.0115, -0.0069, 0.9403], ["H", "4a", 0.0625, 0.6948, 0.3348], ["H", "4a", 0.0644, 0.8482, 0.5744], ["H", "4a", 0.0493, 0.4293, 0.9527], ["H", "4a", 0.1196, 0.2768, 0.8238], ["H", "4a", 0.1253, 0.1222, 0.0626], ["H", "4a", 0.1202, 0.3004, 0.5428], ["H", "4a", 0.1488, 0.7556, 0.8228], ["H", "4a", 0.1713, 0.3273, 0.2918], ["H", "4a", 0.2156, 0.073, 0.3171], ["O", "4a", 0.068, 0.617, 0.0716], ["O", "4a", 0.2194, 0.7212, 0.246], ["N", "4a", 0.0333, 0.2973, 0.8955], ["N", "4a", 0.2185, 0.255, 0.5077]], "relaxed_in": "r²SCAN+rVV10", "starting_structure": "a measured one from the Crystallography Open Database"}, "values": {"sites": {"C1": {"Vzz_1e21_V_per_m2": 3.24, "asymmetry": 0.06}, "C2": {"Vzz_1e21_V_per_m2": 2.76, "asymmetry": 0.05}, "C3": {"Vzz_1e21_V_per_m2": 2.73, "asymmetry": 0.07}, "H1": {"Vzz_1e21_V_per_m2": 2.81, "asymmetry": 0.07, "isotope": "2H", "quadrupole_coupling_size_MHz": 0.194, "highest_NQR_line_MHz": 0.149}, "H2": {"Vzz_1e21_V_per_m2": 2.1, "asymmetry": 0.04, "isotope": "2H", "quadrupole_coupling_size_MHz": 0.145, "highest_NQR_line_MHz": 0.11}, "H3": {"Vzz_1e21_V_per_m2": 2.79, "asymmetry": 0.07, "isotope": "2H", "quadrupole_coupling_size_MHz": 0.193, "highest_NQR_line_MHz": 0.148}, "H4": {"Vzz_1e21_V_per_m2": 2.26, "asymmetry": 0.03, "isotope": "2H", "quadrupole_coupling_size_MHz": 0.156, "highest_NQR_line_MHz": 0.118}, "H5": {"Vzz_1e21_V_per_m2": 2.25, "asymmetry": 0.04, "isotope": "2H", "quadrupole_coupling_size_MHz": 0.155, "highest_NQR_line_MHz": 0.118}, "H6": {"Vzz_1e21_V_per_m2": 2.8, "asymmetry": 0.08, "isotope": "2H", "quadrupole_coupling_size_MHz": 0.193, "highest_NQR_line_MHz": 0.149}, "H7": {"Vzz_1e21_V_per_m2": 3.16, "asymmetry": 0.21, "isotope": "2H", "quadrupole_coupling_size_MHz": 0.218, "highest_NQR_line_MHz": 0.175}, "H8": {"Vzz_1e21_V_per_m2": 2.79, "asymmetry": 0.07, "isotope": "2H", "quadrupole_coupling_size_MHz": 0.193, "highest_NQR_line_MHz": 0.148}, "H9": {"Vzz_1e21_V_per_m2": 2.74, "asymmetry": 0.08, "isotope": "2H", "quadrupole_coupling_size_MHz": 0.189, "highest_NQR_line_MHz": 0.146}, "H10": {"Vzz_1e21_V_per_m2": 2.6, "asymmetry": 0.06, "isotope": "2H", "quadrupole_coupling_size_MHz": 0.18, "highest_NQR_line_MHz": 0.137}, "O1": {"Vzz_1e21_V_per_m2": -12.3, "asymmetry": 0.94, "isotope": "17O", "quadrupole_coupling_size_MHz": 7.6, "highest_NQR_line_MHz": 2.03}, "O2": {"Vzz_1e21_V_per_m2": 11.9, "asymmetry": 0.73, "isotope": "17O", "quadrupole_coupling_size_MHz": 7.37, "highest_NQR_line_MHz": 2.04}, "N1": {"Vzz_1e21_V_per_m2": 3.51, "asymmetry": 0.1, "Vzz_axis": "towards a neighbouring C", "isotope": "14N", "quadrupole_coupling_size_MHz": 1.73, "highest_NQR_line_MHz": 1.34}, "N2": {"Vzz_1e21_V_per_m2": -9.1, "asymmetry": 0.32, "Vzz_axis": "at 86° to the line to its nearest atom, an H", "isotope": "14N", "quadrupole_coupling_size_MHz": 4.5, "highest_NQR_line_MHz": 3.74}}}, "ground_state": {"method": "r²SCAN+rVV10", "program": "dft", "energy_above_hull_meV_per_atom": 73, "magnetic_order": "none"}, "notes_on_the_results": {"notes": ["By Löwdin's projections, N1's p orbital along the axis of Vzz holds 1.25 electrons, and the two across it 1.43 each on average; N2's p orbital along the axis of Vzz holds 1.67 electrons, and the two across it 1.23 each on average. These counts move charge from anions to cations, so they compare only between sites with like neighbours, and to about 0.03 electron. In our tests such counts followed large changes of a gradient, but not always those of about 10%.", "Where the asymmetry is near 1, Vzz's sign and axis say little."]}, "run_times": {"this_property": ["r²SCAN+rVV10 single point with electric field gradients (68 atoms, 72 k-points): 22 s on 16 vCPUs (AMD EPYC).", "r²SCAN+rVV10 single point (68 atoms, 72 k-points): 28 s on 16 vCPUs (AMD EPYC).", "Together these used 13 vCPU-minutes."]}}